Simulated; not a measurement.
{"formula": "Y6GeSi2Te3", "space_group": "C2/m", "property": "orbital make-up of the electronic states", "method": {"name": "r²SCAN+rVV10, with Löwdin's projections of the states", "program": "our DFT code", "known_error": "In our tests on 61 crystals, our DFT code and VASP agreed within 0.05 eV on a centre and 1 point on a share nine times in ten, but another choice of orbitals often changes a share by 10 to 60% of itself, and typically moves a centre by 0.1 eV, or by 0.3 for an early metal's d and 0.7 for a metal's p."}, "notes": ["Our DFT code projects the states on free atoms' orbitals, made orthogonal by Löwdin's method, and our own script averages over energy, so counts and shares are approximate.", "A shell's centre is the mean energy of the middle 80% of its filled states, over all its element's atoms, and its marks are the means around their 10% and 90% points. Its count includes its share of the bonds, so a formally empty shell has one too.", "Energies are from the Fermi level, and states are counted down to −17 eV. A shell may have gaps between its marks, so its centre is a mean and needn't be a level. Weight in a distant band can pull a mark far out, and the centre too.", "Densities of states are of both spins, and are converged to about 5%, except beside narrow peaks and in dips. Those at the Fermi level are averaged over about 0.1 eV, so beside a steep edge they take in its tail.", "The rest of the states lies in shells that aren't named, such as most elements' outer s, or in no orbital, as between the atoms. Most metals' empty p shells aren't projected on, so their neighbours' counts and shares take in part of that weight.", "The d shell of Y is wide enough to take in part of the neighbours' states, so its weight in the filled states and at the Fermi level can be too high.", "These states are calculated without spin–orbit coupling, which would split Te 5p."], "structure": {"cell": {"a": 7.314, "b": 12.669, "c": 7.484, "beta": 109}, "sites": [["Y", "4i", 0.2612, 0, 0.7812], ["Y", "8j", 0.24, 0.167, 0.2189], ["Ge", "2a", 0, 0, 0], ["Si", "4g", 0, 0.3333, 0], ["Te", "2d", 0, 0.5, 0.5], ["Te", "4h", 0, 0.1665, 0.5]], "relaxed_in": "r²SCAN+rVV10", "starting_structure": "a calculated one from the Alexandria database"}, "values": {"filled_shells": {"Y 4d": {"electrons_per_atom": 2.0, "centre_eV": -2.35, "lower_mark_eV": null, "upper_mark_eV": -0.6}, "Ge 4s": {"electrons_per_atom": 1.4, "centre_eV": -7.8, "lower_mark_eV": -8.0, "upper_mark_eV": -6.5}, "Ge 4p": {"electrons_per_atom": 3.3, "centre_eV": -1.29, "lower_mark_eV": -2.8, "upper_mark_eV": -0.6}, "Si 3p": {"electrons_per_atom": 3.3, "centre_eV": -1.3, "lower_mark_eV": -2.7, "upper_mark_eV": -0.6}, "Te 5s": {"electrons_per_atom": 1.7, "centre_eV": -11.72, "lower_mark_eV": -12.0, "upper_mark_eV": -11.2}, "Te 5p": {"electrons_per_atom": 4.6, "centre_eV": -3.36, "lower_mark_eV": -4.4, "upper_mark_eV": -1.9}}, "states_at_the_fermi_level_per_eV_per_atom": 0.11, "mean_states_per_eV_per_atom_in_ranges_from_the_fermi_level": {"−1.5 to 0 eV": 0.69, "−0.3 to 0 eV": 0.13, "0 to 0.3 eV": 0.12, "0 to 1.5 eV": 0.27}, "shares_at_the_fermi_level_percent": {"Y 4d": 58, "Si 3p": 18, "Te 5p": 12, "Ge 4p": 9, "the rest": 3}, "states_at_the_fermi_level_per_eV_per_atom_of_its_element": {"Y 4d": 0.13, "Ge 4s": 0.0, "Ge 4p": 0.12, "Si 3p": 0.12, "Te 5s": 0.0, "Te 5p": 0.055}}, "ground_state": {"method": "r²SCAN+rVV10", "program": "our DFT code", "energy_above_hull_meV_per_atom": 11, "magnetic_order": "none"}, "notes_on_the_results": {"notes": ["Part of Y 4d lies far down, among the s bands, which pull its lower mark down to −7.3 eV, so that isn't given as a value.", "Within 1.5 eV of the Fermi level the density of states, per eV and atom and averaged over about 0.1 eV, is highest (1.21) at −1.05 eV. It stays above half of that from −1.38 to −0.53 eV. Within 1.5 eV of the Fermi level it is lowest (0.11) at +0.05 eV."]}, "run_times": {"this_property": ["Our DFT code, r²SCAN+rVV10 single point with density of states (12 atoms, 180 k-points, 1,210-point k-mesh for the density of states): 60 s on 16 vCPUs (AMD EPYC)."]}}